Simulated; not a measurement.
{"formula": "CsMgPS4", "space_group": "P2_1/m", "property": "relaxed structure and formation energy", "method": {"name": "r²SCAN+rVV10", "program": "dft"}, "notes": ["A learned potential took the relaxation's first steps, and DFT finished it. No distortion of lower symmetry was looked for, except any that an order of spins or orbitals brings, so the crystal may be unstable against one.", "The hull is built from a list of measured and predicted phases of these elements, in the same method. Most of those were relaxed by a learned potential and then loosely by DFT, which in a few left the potential's cell as it was.", "A label such as S1 counts that element's sites, in the structure's order.", "The formation energy is relative to bcc Cs, hcp Mg, black P (measured enthalpies usually start from red P or else from white P, which lies higher) and orthorhombic S₈.", "Our list of phases has no other structure of this formula, so none was compared.", "The gap in r²SCAN+rVV10 is typically 20 to 30% too narrow, by our tests."], "values": {"formation_energy_eV_per_atom": -1.076, "energy_above_hull_meV_per_atom": 18, "cohesive_energy_eV_per_atom": 3.71, "band_gap_eV": 2.82, "gap_is_direct": true, "least_direct_gap_eV": 2.82, "density_g_per_cm3": 3.0, "volume_Å3_per_atom": 25.03, "magnetic_order": "none", "dimensions_of_bonding": 3, "is_polar": false, "nearest_neighbours_Å": {"P–S": 2.02, "Mg–S": 2.53, "Cs–S": 3.33}, "neighbours": {"Cs": "9 S at 3.33 to 3.93 Å [2 more S at 4.58 Å]", "Mg": "6 S (1 at 2.53, 3 at 2.69 and 2 at 2.78 Å) [MgS₆ trigonal prism]", "P": "4 S (1 at 2.02, 1 at 2.03 and 2 at 2.06 Å)", "S1": "1 P at 2.03 Å, 1 Mg at 2.69 Å and 4 Cs (2 at 3.56, 1 at 3.60 and 1 at 3.93 Å)", "S2": "1 P at 2.02 Å, 1 Mg at 2.53 Å and 1 Cs at 3.33 Å", "S3": "1 P at 2.06 Å, 2 Mg at 2.69 and 2.78 Å and 2 Cs at 3.63 and 3.64 Å"}, "shortest_distances_of_other_pairs_Å": {"Cs–P": 3.88}, "lowest_mixture_of_other_formulas": [{"formula": "Cs2P2S6", "space_group": "Immm", "share_of_atoms": 0.714, "formation_energy_eV_per_atom": -0.851, "structure_is_from": "the Materials Project"}, {"formula": "MgS", "space_group": "Fm-3m", "share_of_atoms": 0.286, "formation_energy_eV_per_atom": -1.699, "structure_is_from": "the Materials Project"}], "energy_above_that_mixture_meV_per_atom": 18}, "structure": {"cell": {"a": 6.054, "b": 6.691, "c": 9.142, "beta": 108.89}, "sites": [["Cs", "2e", 0.2391, 0.25, 0.4372], ["Mg", "2e", 0.2717, 0.25, 0.9546], ["P", "2e", 0.7096, 0.25, 0.8426], ["S", "2e", 0.8994, 0.25, 0.6953], ["S", "2e", 0.9353, 0.25, 0.0612], ["S", "4f", 0.4878, 0.0083, 0.8094]], "relaxed_in": "r²SCAN+rVV10", "before_relaxation": {"source": "a calculated one from the Alexandria database", "space_group": "P2_1/m", "cell": {"a": 6.151, "b": 6.82, "c": 9.306, "beta": 108.23}, "sites": [["Cs", "2e", 0.2401, 0.25, 0.4347], ["Mg", "2e", 0.2719, 0.25, 0.9524], ["P", "2e", 0.7144, 0.25, 0.8454], ["S", "2e", 0.9031, 0.25, 0.6992], ["S", "2e", 0.9385, 0.25, 0.059], ["S", "4f", 0.4942, 0.0125, 0.8131]]}}, "notes_on_the_results": {"notes": ["Through its 6 S, Mg shares edges with 2 Mg and 2 P, and corners with 2 P. Through its 4 S, P shares edges with 2 Mg, and corners with 2 Mg. That count leaves out Cs.", "No moments survive from a start with parallel spins.", "The band gap is direct, at Γ."], "on_the_method": {"known_error": "On compounds with a large volume per atom in our tests, it missed measured formation enthalpies by 0.06 eV per atom and volumes by 1.7% on average. Its competing phases and elements may have used any of our builds. Put on one zero, their energies agreed within 0.13 meV per atom in nine of ten, but about one magnetic run in fifty ended in another state."}}, "run_times": {"relaxation_and_ground_state": ["The learned potential PET-MAD, first guess at the structure, which DFT may not use (14 atoms): 13 s on 4 vCPUs (Intel Xeon).", "r²SCAN+rVV10 single point (14 atoms, 24 k-points, spin-polarised): 18 s on 4 vCPUs (Intel Xeon).", "r²SCAN+rVV10 single point (14 atoms, 120 k-points): 4 s on 16 vCPUs (AMD EPYC).", "r²SCAN+rVV10 relaxation (14 atoms, 24 k-points, 7 steps): 9 s on 16 vCPUs (AMD EPYC).", "r²SCAN+rVV10 single point with band energies (14 atoms, 24 k-points, bands at 86 k-points): 12 s on 16 vCPUs (Intel Xeon).", "r²SCAN+rVV10 single point with band energies (14 atoms, 24 k-points, bands at 5 k-points): 14 s on 4 vCPUs (Intel Xeon).", "Together these used 9.7 vCPU-minutes."]}}